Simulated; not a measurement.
{"property": "how strain changes a point defect's energies", "host": "θ-phase CuAl2", "formula": "CuAl2", "defect": "Sc on a site of Al", "symbol": "Sc_Al", "method": "Plane-wave PAW DFT, in a supercell of 96 sites with 6×6×6 k-points, Methfessel–Paxton smearing of 0.2 eV and the defect's own symmetry, at 0 K and without vibrations, dispersion or spin–orbit coupling. It started on that site and was rattled and relaxed, and no other site was searched. PBEsol relaxed the atoms to 0.005 eV/Å without strain, and to 0.01 at each strain of the series. r²SCAN and RPBE each moved the atoms again, without strain. Each method has its own lattice and elastic constants, and its cutoff's middle is 390 eV in PBEsol, 450 eV in r²SCAN and 390 eV in RPBE. Each relaxed cell was searched for lower electronic states of that symmetry. A strained one starts from the unstrained structure and magnetic order, so another form may come lower under strain. Dipoles come from the stress less the perfect supercell's, averaged over the defect's own symmetry.", "known_error": "On about 4×4×4 k-points the main method (PBEsol, or RPBE in Fe, Co and Ni) missed 63 measured volumes of solutes and vacancies in elemental metals by just over 25% of their mean size on average, with every clear sign right, which narrowly fails a mark that was set beforehand. It was worst in iron and for both vacancies that were checked, whose contractions came out about twice the measured ones. No compound was checked. The series' departures from straight lines depend on the k-mesh, and are unsure.", "definitions": "Strain and stress are positive in tension. The conventional cell's a lies along x and its b in the plane of x and y, and tensors are listed as xx, yy, zz, yz, xz and xy. The elastic dipole is minus the formation energy's slope in the strain, with the atoms' chemical potentials fixed. The relaxation volume is that energy's slope in the pressure, where 1 Å³ is 6.24 meV/GPa. It's the crystal's change of volume at a fixed number of sites. An atom's listed neighbours are only its nearest, and may leave out bonds that are over about a tenth longer. Under biaxial strain the crystal is a film on the named plane with a free face, and under uniaxial stress a bar along the named direction with free sides, both by linear elasticity.", "notes": ["In this host the slopes under biaxial strain or uniaxial stress may depend on the k-mesh. In three of eight repeats on a finer k-mesh in non-cubic metals, a single defect's slope under biaxial strain or uniaxial stress moved by 12 to 17%, while its volume held."], "host_crystal": {"space_group": "I4/mcm", "a_b_c_Å": {"PBEsol": [5.999, 5.999, 4.818], "r²SCAN": [6.001, 6.001, 4.8], "RPBE": [6.107, 6.107, 4.913]}, "volume_per_atom_Å3": {"PBEsol": 14.45, "r²SCAN": 14.4, "RPBE": 15.27}, "bulk_modulus_GPa": {"PBEsol": 109, "r²SCAN": 114, "RPBE": 94}, "elastic_constants_in_PBEsol_GPa": {"C11": 186, "C12": 78, "C13": 65, "C33": 194, "C44": 33, "C66": 54}}, "structure_in_PBEsol": {"point_group_within_0.04_Å": "mm2", "in_words": "One Sc has 4 Cu at 2.74 Å and 7 Al at 2.85 to 3.02 Å, and lies 0.35 Å from a site of Al, which in the perfect crystal has 5 neighbours at a mean 2.59 Å. The host's other largest moves are Al by 0.50 Å.", "nearest_atoms_Å": ["Sc 0.00 0.00 0.00", "Cu -0.74 2.35 1.21", "Cu -0.74 2.35 -1.21", "Cu 2.35 -0.74 -1.21", "Cu 2.35 -0.74 1.21", "Al -2.01 -2.01 0.00", "Al 0.27 -1.64 2.45", "Al -1.64 0.27 2.45", "Al -1.64 0.27 -2.45", "Al 0.27 -1.64 -2.45", "Al 1.32 1.32 2.38", "Al 1.32 1.32 -2.38"]}, "Bader_charges_and_volumes_in_PBEsol": "Sc +1.29 e and 12.0 Å³; the perfect host's Al +0.90 e and 11.9 Å³; the perfect host's Cu -1.81 e and 19.5 Å³", "elastic_dipole_eV": {"PBEsol": [2.2, 2.2, 6.7, 0.0, 0.0, -2.1], "r²SCAN": [2.8, 2.8, 9.7, 0.0, 0.0, -2.2], "RPBE": [2.2, 2.2, 7.3, 0.0, 0.0, -1.8]}, "relaxation_volume_Å3": {"PBEsol": 5.5, "r²SCAN": 7.2, "RPBE": 6.8}, "slopes_of_the_formation_energy": {"meV_per_%_of_biaxial_strain": {"(0 0 1)": {"PBEsol": 0, "r²SCAN": 10, "RPBE": 2}}, "meV_per_%_of_strain_under_uniaxial_stress": {"[1 0 0]": {"PBEsol": 0, "r²SCAN": 3, "RPBE": 1}}}, "agreement_of_the_methods": "Each of the defect's volumes and slopes has 3 methods. Of the 2 that aren't close to zero, they agree on every sign, and their range is a median 60% of the largest size.", "series_in_PBEsol": {"hydrostatic_pressure": {"volume_change_%": [-1.5, 0.0, 1.5], "pressure_GPa": [1.69, 0.0, -1.58], "defect": {"change_in_formation_energy_meV": [58, 0, -55], "mean_distance_from_Sc_to_its_4_nearest_Cu_Å": [2.729, 2.744, 2.758]}}, "biaxial_strain_on_(0 0 1)": {"strain_%": [-2.0, -1.0, 0.0, 1.0, 2.0], "stress_GPa": [-4.53, -2.26, 0.0, 2.13, 4.16], "volume_change_per_unit_strain": 1.33, "defect": {"change_in_formation_energy_meV": [12, 0, 0, -7, -30], "mean_distance_from_Sc_to_its_4_nearest_Cu_Å": [2.738, 2.745, 2.744, 2.736, 2.736]}}, "uniaxial_stress_along_[1 0 0]": {"strain_%": [-1.0, 0.0, 1.0], "stress_GPa": [-1.43, 0.0, 1.45], "volume_change_per_unit_strain": 0.44, "defect": {"change_in_formation_energy_meV": [-2, 0, -2], "mean_distance_from_Sc_to_its_4_nearest_Cu_Å": [2.742, 2.744, 2.742]}}}, "run_times": ["PBEsol relaxation, in the DFT code (96 atoms): 33 s on 32 vCPUs (AMD EPYC 9755).", "PBEsol relaxation and search for lower states of the perfect supercell, in the DFT code (96 atoms): 37 s on 32 vCPUs (AMD EPYC).", "PBEsol relaxation and search for lower states, in the DFT code (96 atoms): 256 s on 32 vCPUs (AMD EPYC).", "PBEsol relaxations and searches for lower states under strain of the perfect supercell, in the DFT code, 3 runs (96 atoms): 70 to 139 s each on 32 vCPUs (AMD EPYC).", "PBEsol relaxations and searches for lower states under strain, in the DFT code, 3 runs (96 atoms): 814 to 2,613 s each on 32 vCPUs (Intel Xeon).", "r²SCAN relaxation and search for lower states of the perfect supercell, in the DFT code (96 atoms): 51 s on 32 vCPUs (AMD EPYC).", "r²SCAN relaxation and search for lower states, in the DFT code (96 atoms): 412 s on 32 vCPUs (Intel Xeon).", "RPBE relaxation and search for lower states of the perfect supercell, in the DFT code (96 atoms): 33 s on 32 vCPUs (AMD EPYC).", "RPBE relaxation and search for lower states, in the DFT code (96 atoms): 543 s on 32 vCPUs (AMD EPYC 9755)."]}